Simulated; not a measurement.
{"film": "amorphous In–Ga–Zn oxide (In:Ga:Zn = 2:1:1)", "defect": "one added H", "method": "Plane-wave PAW DFT in VASP 6.6.1, with the potentials In_d, Ga_d_GW, Zn, O and H, at 450 eV, in a periodic amorphous cell of about 72 metal atoms, made self-consistent at the one k-point (¼, ¼, ¼). Each run begins with a rough one in PBEsol, which in a charged cell gives a BRMIX warning, as it starts from neutral atoms. Every run is a single point at a structure that r²SCAN relaxed in our DFT code, in a cell that a learned potential had quenched. A defect's structure is a minimum from a search about one site. It needn't be the lowest there, nor its charge the stable one. The cell has one defect for about 100 O, and a uniform background cancels any charge. Its O are matched to the perfect film's by the least movement, which also names any vacant site, and a distance from the defect is from the nearest of that site and its H. r²SCAN and LAK are meta-GGAs, and HSE06 is a screened hybrid. A shift is a core electron's binding energy, as XPS sees it, less its element's mean in the perfect cell. An initial-state shift has no hole, and is that of the depth of r²SCAN's 1s level, for the metals too. A shift with the hole comes from the cost in total energy of taking an electron from one atom's O 1s, In 3d, Ga 2p or Zn 2p shell and out of the cell, while the valence electrons relax, without spin, and the atoms and the other core electrons are held. That cost less the 1s level's depth is set against its mean over eight O, or two atoms of that metal, drawn at random from the perfect cell, and the difference is added to the initial-state shift. A defect's cell is aligned with the perfect one on the levels of the half of the atoms that lie furthest from the defect. The atoms described are any hydroxyl's O, the nearest metal to any H on metal and, where electrons are trapped, the nearby metal or pair of metals whose spheres gain most s electrons in r²SCAN. Beside an H, those must also match the metals that hold the electrons in our DFT code. If that leaves no O or no metal, the most changed one is added, which is that within 4 Å whose 1s level the defect moves most, up or down. In, Ga and Zn count as bonded to O within 2.65, 2.35 and 2.5 Å, and to H within 2.45, 2.2 and 2.25, and H to O within 1.3.", "film's_making": "The film is modelled by 8 cubic, periodic and stoichiometric cells of 171 atoms, with no surface and no hydrogen of their own. A learned potential cooled each from a melt, at 10 K/ps from 1,900 to 700 K, at no pressure. r²SCAN relaxed the cells to zero pressure, though a cube keeps a shear stress of about 1 GPa, and aged them: it put a vacancy (neutral, and +2) or a proton at each O, or a hydride beside each metal atom, relaxed, undid that and relaxed again, and kept any form that was over 0.04 eV lower with no O–O or metal–metal bond. A wider search can still find lower ones. A sputtered or ALD film isn't made so, and its structure may differ.", "known_errors": "An initial-state shift can have the wrong sign beside a defect: in our first 450 or so defects, r²SCAN's hole added 0.4 to 1.0 eV at a hydroxyl, and took 0.3 to 1.0 eV from a metal with trapped electrons, 0.2 ± 0.1 from a hydride's metal and 0.1 ± 0.2 from an O beside a vacancy. Beside a charged defect that was alone, with no free carriers, the shifts would be roughly 0.2 eV higher for each positive charge and lower for each negative one, which can be 100% of them, and that isn't added. The few drawn atoms leave the zero of the shifts with a hole unsure by about 0.04 eV, or 8% of a shift of 0.5 eV. In five defects' cells, a cutoff of 600 eV or four k-points moved r²SCAN's shifts by at most 0.01 eV, or 2% of their mean size. Between gases, such shifts were within about 5% of those of PySCF with all electrons, though each metal had only two or three gases. No larger cell was tried, and no second code has repeated a film.", "lab_check": "Against hydroxyls' measured O 1s shifts in eight crystalline hydroxides and oxyhydroxides, r²SCAN's were 14% (0.16 eV) off on average, mostly too small, which passes our bar of 25%. LAK's and HSE06's were 12% off. In amorphous InGaZnO₄, ZnGa₂O₄ and ZnAl₂O₄, seven separations of O 1s from a metal's line, less the same in that metal's own oxide, were 92% (0.23 eV) off in r²SCAN, which misses that bar, though the sources themselves scatter by 0.1 to 0.3 eV. The shifts of metal–metal bonds in GaSe and InSe had the right sign and were 33% too small, but are too few for a test. No shift at a vacancy or a hydride was checked.", "series": "XPS shifts: added H atoms in amorphous In–Ga–Zn oxide (In:Ga:Zn = 2:1:1)", "cell": {"name": "cell 8, site 147", "atoms_with_no_defect": "In36 Ga18 Zn18 O99", "side_Å": 12.94, "film's_density_g/cm³": 6.1}, "charge": "−1", "hydrogen_is": "a hydroxyl", "atoms_within_4_Å_of_the_defect_or_described_below,_by_their_numbers_in_this_cell,_xyz_in_Å": "H 171: 0.00 0.00 0.00; O 169: -0.83 0.50 -0.15; O 159: 1.75 0.47 -0.59; O 91: -0.30 -0.49 2.22; In 32: 0.25 1.52 -1.86; Ga 47: -1.80 0.44 1.74; In 34: -2.50 -0.25 -1.28; In 4: 1.65 -2.18 0.79; In 18: 2.27 2.13 0.71; O 127: -1.20 0.45 -2.95; O 85: -0.02 -3.23 0.02; O 105: 0.75 3.15 -0.50; O 101: -3.29 0.37 0.57; In 28: 1.40 0.77 2.98; O 134: -0.21 -2.23 -2.57; O 77: 2.45 -2.09 -1.27; O 147: -1.64 2.27 2.10; O 165: 2.68 -0.94 2.14; In 29: 3.21 -0.12 -1.96; In 14: -1.10 3.60 0.52; O 156: -2.45 2.83 -0.88; O 154: -2.76 -2.26 -1.54; Ga 52: -1.22 -3.48 -1.45; Ga 51: -0.37 -1.83 3.50", "about_this_form": ["In r²SCAN this form's highest filled level lies over the conduction edge or within 0.3 eV of it, so in a larger cell the band may take its electrons.", "Its H is bonded as at charge +1, and metals nearby trap the two further electrons. Except in Ga-rich films with no In, such forms nearly always lie over their site's form at +1 in HSE06, even with the Fermi level at the conduction edge.", "The film doesn't go back once this defect is undone, so its changes include a lasting rearrangement."], "atoms": [{"line": "O 1s of atom 169", "is": "a hydroxyl's O", "neighbours_(and_how_many_O_each_metal_has)": "Ga at 2.12 Å (5 O), In at 2.15 Å (5 O), In at 2.27 Å (6 O); H at 0.975 Å", "from_the_defect_Å": 0.97, "in_the_perfect_film": "Ga at 1.98 Å (5 O), In at 2.11 Å (5 O), In at 2.20 Å (6 O), In at 2.32 Å (6 O)", "moved_from_there_Å": 0.45, "initial-state_shift_in_r²SCAN_eV": 0.85, "of_which_the_change_from_the_perfect_film_eV": 0.72, "shift_with_the_hole_eV": {"r²SCAN": 1.49, "LAK": 1.62, "HSE06": 1.49}}, {"line": "In 3d of atom 28", "is": "a metal with a share of the trapped electrons", "neighbours": "O at 2.20, 2.20, 2.25, 2.29 and 2.37 Å; nearest metal In at 2.78 Å", "from_the_defect_Å": 3.38, "in_the_perfect_film": "O at 2.05, 2.06, 2.09, 2.23, 2.39 and 2.53 Å; nearest metal Zn at 3.12 Å", "moved_from_there_Å": 0.59, "s_electrons_gained_in_r²SCAN": 0.11, "initial-state_shift_in_r²SCAN_eV": -0.09, "of_which_the_change_from_the_perfect_film_eV": 0.03, "shift_with_the_hole_eV": {"r²SCAN": -0.72, "LAK": -0.75, "HSE06": -0.81}}, {"line": "In 3d of atom 18", "is": "a metal with a share of the trapped electrons", "neighbours": "O at 2.17, 2.20, 2.22, 2.24 and 2.32 Å; nearest metal In at 2.78 Å", "from_the_defect_Å": 3.2, "in_the_perfect_film": "O at 2.07, 2.12, 2.14, 2.17, 2.23 and 2.23 Å; nearest metal Zn at 3.03 Å", "moved_from_there_Å": 0.19, "s_electrons_gained_in_r²SCAN": 0.1, "initial-state_shift_in_r²SCAN_eV": -0.19, "of_which_the_change_from_the_perfect_film_eV": 0.33, "shift_with_the_hole_eV": {"r²SCAN": -0.76, "LAK": -0.81, "HSE06": -0.83}}], "other_atoms_within_4_Å": {"columns": "the atom (and its neighbours), its distance from the defect in Å, its initial-state shift in r²SCAN, and the change in that from the perfect film, in eV", "rows": ["O 159 (In3, was In4) 1.91 -0.49 -0.34", "O 91 (InGa2, was In2Ga2) 2.29 -0.01 -0.43", "In 32 (6 O) 2.42 0.13 -0.17", "Ga 47 (5 O) 2.54 0.17 -0.14", "In 34 (5 O) 2.82 0.30 0.08", "In 4 (5 O, was 6 O) 2.85 0.54 0.32", "O 127 (In3Ga, was In3GaZn) 3.21 0.58 -0.04", "O 85 (InGaZn) 3.23 -0.36 -0.14", "O 105 (In4) 3.28 -0.02 -0.01", "O 101 (In3Ga) 3.36 0.15 0.16", "O 134 (InGa2) 3.41 -0.33 -0.01", "O 77 (In4) 3.46 -0.16 0.06", "O 147 (InGa2Zn) 3.50 0.34 -0.27", "O 165 (In3Zn, was In3) 3.55 -0.06 0.38", "In 29 (6 O) 3.76 0.06 0.01", "In 14 (5 O, was 6 O) 3.80 0.10 -0.14", "O 156 (In3) 3.84 -0.06 0.04", "O 154 (In3Ga) 3.88 0.30 0.10", "Ga 52 (5 O) 3.96 -0.19 0.06", "Ga 51 (5 O, was 4 O) 3.97 0.02 -0.10"]}, "initial-state_shifts_in_r²SCAN_of_the_cell's_98_O_other_than_a_hydroxyl's": {"mean_change_from_the_perfect_film_of_the_12_within_4_Å_eV": -0.04, "greatest_eV": {"here": 0.91, "at_the_same_sites_in_the_perfect_film": 1.08}, "number_over_+0.8_eV": {"here": 2, "at_the_same_sites_in_the_perfect_film": 3}}, "rough_addition_to_the_shifts_beside_the_defect_if_it_were_alone,_with_no_background_or_free_carriers,_as_a_point_charge_in_the_film's_calculated_static_permittivity_eV": -0.19, "mean_seconds_for_one_hole_on_16_vCPUs,_with_the_last_two_starting_from_r²SCAN's_orbitals": {"the start in PBEsol": 260, "r²SCAN": 464, "LAK": 595, "HSE06": 3192}, "run_times": ["r²SCAN ground state, with core levels and field gradients, in VASP, 2 runs (171 to 172 atoms): 723 to 1,074 s each on 16 vCPUs (Intel Xeon).", "single points with a core hole in r²SCAN, then LAK, then HSE06, in VASP, 3 runs (172 atoms): 4,058 to 5,373 s each on 16 vCPUs (AMD EPYC).", "LAK ground state, with core levels and field gradients, in VASP (172 atoms): 733 s on 16 vCPUs (AMD EPYC).", "HSE06 ground state, with core levels and field gradients, in VASP (172 atoms): 4,290 s on 16 vCPUs (AMD EPYC)."]}